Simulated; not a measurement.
{"title": "Zn(C₂H₅)₂(g) → ZnC₂H₅* + C₂H₅*, at two bonded surface atoms (bare In and bare P) on InP(111)A-2×2", "sort": "dissociative adsorption", "process": "epitaxy on InP from the vapour, or its doping, pretreatment or contamination", "equation": "Zn(C₂H₅)₂(g) → ZnC₂H₅* + C₂H₅*", "surface": "InP(111)A-2×2: one In vacancy in each 2×2 unit. It is clean. The site is two bonded surface atoms (In and P), which are bare. In the equation, * marks a group on the surface.", "molecules": ["diethylzinc"], "series": [{"series": "dissociative adsorption, as the face changes (reaction: Zn(C₂H₅)₂(g) → ZnC₂H₅* + C₂H₅*; crystal: InP; cover of the other sites: none)", "what_changes": "the face", "here": "(111)A-2×2, at two bonded surface atoms (bare In and bare P)"}, {"series": "dissociative adsorption, as the reaction changes (crystal: InP; face: (111)A-2×2; cover of the other sites: none; at two bonded surface atoms (bare In and bare P))", "what_changes": "the reaction", "here": "Zn(C₂H₅)₂(g) → ZnC₂H₅* + C₂H₅*"}, {"series": "dissociative adsorption, as the crystal changes (reaction: Zn(C₂H₅)₂(g) → ZnC₂H₅* + C₂H₅*; face: (111)A-2×2; cover of the other sites: none; site: two bonded surface atoms)", "what_changes": "the crystal", "here": "InP, at two bonded surface atoms (bare In and bare P)"}], "method": {"slab": "The slab has 8 atomic layers, and was built at the bulk's r²SCAN+rVV10 lattice constants. Its lowest two layers are held, as is the underside's ending of H on three dangling bonds in four. The top's reconstruction and cover were chosen, and weren't tested against others. For this record DFT relaxed all but the 33 held atoms of the slab's 102 (In₄₅P₄₈H₉), in a periodic cell of 14.42 by 14.42 Å at 60° (1.80 nm²) that is 30 Å high.", "dft": "Plane-wave PAW DFT in our DFT code, with a cutoff of 510 eV (around which the plane waves fade out), a 2×2 mesh of k-points shifted from Γ by 0.5 and 0.5 of a step, Gaussian smearing of 0.02 eV and a dipole correction. Each gas is one molecule in a box, at the same cutoff. Structures were converged on r²SCAN+rVV10's own forces, to 0.03 eV/Å unless a doubt says otherwise, by our optimiser, in which a learned potential only chooses the next point. Each energy is then a single point with a search for lower electronic states, magnetic ones included. The values in HSE06-D3(BJ), rev-vdW-DF2, RPBE and ωB97M-V are such single points on r²SCAN+rVV10's structures, and not those methods' own minima or saddles. RPBE has no dispersion term, so can put a state that dispersion binds, as it does a large adsorbed molecule, far too high.", "search": "Paths were searched with the potential PET-MAD (PET-MAD-S 1.6, learned from r²SCAN without spin), with D3(BJ) added. From 2 choices of reacting atoms it relaxed 112 poses with the bonds half made, tried to climb from 16 of them to saddles, and drove the bonds from 10 other starts, and found 20 paths, repeats included. The choices were of these sorts: ZnC₂H₅ goes to the In atom and C₂H₅ to the P atom; ZnC₂H₅ goes to the P atom and C₂H₅ to the In atom. 2 of the lowest paths were then tried in DFT. The record gives one that runs downhill from the gas if there is one, and otherwise the lowest, preferring those without side reactions. Each saddle has a negative curvature in DFT, and was followed down on both sides. A lower path, or another reaction altogether, may exist. Any barrier between the gas and the path's start wasn't searched for in DFT.", "zero_point_terms": "They are harmonic, from the vibrations of 17 atoms at and around the reacting bonds, with all the others held. Each is for r²SCAN+rVV10's own states, and needn't suit a method whose value is between others. None is given for a value whose free molecule isn't wholly among those atoms.", "warnings": "The optimiser's points go through the program's interface for dynamics, which can warn of a trajectory's energy whenever the search jumps to an unrelated structure. A real change of electronic state at a given structure shows against its single point, and is then listed as a doubt."}, "known_errors": ["This sort of step missed our check against measurements. Against 3 measured activation energies of hydrides' and HCl's sticking on Si(001) and Ge(001), with zero-point terms added and the lowest of our mechanisms for each, r²SCAN+rVV10 was off by 0.33 eV on average (98% of their mean size), and too low in each. On the same structures the error was 0.26 eV (77%) in HSE06-D3(BJ), 0.21 eV (62%) in rev-vdW-DF2, 0.19 eV (57%) in RPBE. An apparent activation energy of sticking is only a rough measure of the saddle's energy from the gas.", "In 94 random steps of this kind, a second search with two to four times the tries found a path more than 0.1 eV lower, or one with no barrier, in 6, where barriers averaged 1.0 eV. Six slower ones hadn't ended, and neither search can find a mechanism that wasn't among its routes.", "On our structures, mostly of non-metals, VASP's single points repeated 133 of r²SCAN+rVV10's barriers to 0.008 eV on average (1% of their mean size), and 159 reaction energies to 0.012 eV (1%). A finer k-mesh moved such values by under 0.01 eV on average (under 1%), and by 0.17 eV at most.", "Energies are electronic ones, extrapolated to no smearing, with no zero-point, thermal or entropy terms and no spin–orbit coupling. They hold for this slab and coverage, and the slab's size wasn't varied for this case."], "reacting_bonds": {"site_and_mechanism": "ZnC₂H₅ goes to the P atom and C₂H₅ to the In atom", "bonds_to_form": ["Zn103–P13", "C104–In4"], "bonds_to_break": ["Zn103–C104"]}, "outcome": "One saddle was found on the path.", "values": [{"quantity": "barrier", "definition": "The energy of the saddle less that of the adsorbed complex. The path itself starts 0.07 eV above the latter, and no barrier between those two was calculated.", "eV": {"r²SCAN+rVV10": 0.1, "HSE06-D3(BJ)": 0.11, "rev-vdW-DF2": 0.2, "RPBE": 0.25, "ωB97M-V": 0.17}, "agreement": "The slab's 4 methods with dispersion span 0.10 eV.", "zero_point_term_to_add_eV": {"r²SCAN+rVV10": -0.01}}, {"quantity": "saddle's energy from the gas", "definition": "The energy of the saddle less that of the reactants apart. It's negative where the saddle lies below the gas's level.", "eV": {"r²SCAN+rVV10": -0.67, "HSE06-D3(BJ)": -0.78, "rev-vdW-DF2": -0.36, "RPBE": 0.64, "ωB97M-V": -0.6}, "agreement": "The slab's 4 methods with dispersion agree on the sign, and span 0.42 eV, or 63% of r²SCAN+rVV10's value. RPBE, without dispersion, has the opposite sign to r²SCAN+rVV10."}, {"quantity": "reverse barrier", "definition": "The energy of the saddle less that of the path's end.", "eV": {"r²SCAN+rVV10": 1.51, "HSE06-D3(BJ)": 1.59, "rev-vdW-DF2": 1.36, "RPBE": 1.45, "ωB97M-V": 1.44}, "agreement": "The slab's 4 methods with dispersion span 0.23 eV, or 15% of r²SCAN+rVV10's value.", "zero_point_term_to_add_eV": {"r²SCAN+rVV10": -0.04}}, {"quantity": "largest rise", "definition": "Each method's own largest rise from one state to a later one, between the reactants and the products, among the states that it calculated. In r²SCAN+rVV10 it's from the adsorbed complex to the saddle.", "eV": {"r²SCAN+rVV10": 0.1, "HSE06-D3(BJ)": 0.11, "rev-vdW-DF2": 0.2, "RPBE": 0.64, "ωB97M-V": 0.17}, "agreement": "The slab's 4 methods with dispersion span 0.10 eV.", "zero_point_term_to_add_eV": {"r²SCAN+rVV10": -0.01}}, {"quantity": "adsorption energy", "definition": "The energy of the adsorbed complex less that of the reactants apart. It's negative where the gas binds, before it reacts. Only places near the reacting sites were searched.", "eV": {"r²SCAN+rVV10": -0.77, "HSE06-D3(BJ)": -0.88, "rev-vdW-DF2": -0.56, "RPBE": 0.39, "ωB97M-V": -0.77}, "agreement": "The slab's 4 methods with dispersion agree on the sign, and span 0.32 eV, or 42% of r²SCAN+rVV10's value. RPBE, without dispersion, has the opposite sign to r²SCAN+rVV10."}, {"quantity": "reaction energy", "definition": "The energy of the path's end less that of the reactants apart. It's negative where the step releases energy. The product is the minimum in which this path ends, and may not be the lowest.", "eV": {"r²SCAN+rVV10": -2.18, "HSE06-D3(BJ)": -2.36, "rev-vdW-DF2": -1.72, "RPBE": -0.81, "ωB97M-V": -2.04}, "agreement": "The slab's 4 methods with dispersion agree on the sign, and span 0.64 eV, or 29% of r²SCAN+rVV10's value. RPBE, without dispersion, has the same sign as r²SCAN+rVV10."}], "rate_constants": {"about": "log₁₀ of rates in s⁻¹ over one saddle at one site, by harmonic transition-state theory. Each takes its method's energies, and r²SCAN+rVV10's quantum vibrations of the atoms that the zero-point terms cover, with those under 50 cm⁻¹ raised to that. The spread is that of the methods with dispersion. It isn't the whole error, since tunnelling, other paths, anharmonic motion and the other atoms' entropy are left out. None is given where a barrier is too low for the theory, or from a molecule that the method binds by under 3kT. They haven't been checked against measurements, and aren't rates of growth or etching.", "tables": [{"of": "From the adsorbed complex over the saddle. The molecule can desorb instead, so this doesn't rank gases by how readily they react.", "rates": [{"celsius": 400, "log10_per_second": {"r²SCAN+rVV10": 11.5, "HSE06-D3(BJ)": 11.4, "rev-vdW-DF2": 10.7, "RPBE": null, "ωB97M-V": 11.0}, "spread_in_decades": 0.8}, {"celsius": 550, "log10_per_second": {"r²SCAN+rVV10": 11.6, "HSE06-D3(BJ)": 11.6, "rev-vdW-DF2": 11.0, "RPBE": null, "ωB97M-V": 11.2}, "spread_in_decades": 0.6}, {"celsius": 700, "log10_per_second": {"r²SCAN+rVV10": 11.7, "HSE06-D3(BJ)": 11.7, "rev-vdW-DF2": 11.2, "RPBE": null, "ωB97M-V": 11.3}, "spread_in_decades": 0.5}]}, {"of": "Backwards from the path's end over the saddle.", "rates": [{"celsius": 400, "log10_per_second": {"r²SCAN+rVV10": 1.6, "HSE06-D3(BJ)": 1.0, "rev-vdW-DF2": 2.7, "RPBE": 2.1, "ωB97M-V": 2.1}, "spread_in_decades": 1.7}, {"celsius": 550, "log10_per_second": {"r²SCAN+rVV10": 3.6, "HSE06-D3(BJ)": 3.2, "rev-vdW-DF2": 4.6, "RPBE": 4.0, "ωB97M-V": 4.1}, "spread_in_decades": 1.4}, {"celsius": 700, "log10_per_second": {"r²SCAN+rVV10": 5.0, "HSE06-D3(BJ)": 4.6, "rev-vdW-DF2": 5.8, "RPBE": 5.4, "ωB97M-V": 5.4}, "spread_in_decades": 1.2}]}]}, "states": {"about": "All of these are r²SCAN+rVV10's, unless a key names another method. An atom's number is its place in the cell, and a bonded neighbour is any atom within about 1.3 times the sum of the covalent radii, which at a saddle can be a mere contact. Energies count from the surface before the step, with any arriving gas far away. An imaginary wavenumber is from DFT's curvature along a direction that the optimiser's model gave, so its size is a lower limit. A slab's gap and edges are those of the whole thin slab at its k-points, surface states and underside included, so they aren't the material's own. Those points omit Γ, so they can overstate even the slab's gap, and serve only to compare states. Where a molecule has no bound empty level, its LUMO is a state of its box. The dipole is the whole cell's, and is positive where its positive end is on top.", "in_order": [{"state": "the surface before the step", "is": "a minimum", "bonded_neighbours_Å": {"In4": "P13 2.50, P17 2.50, P14 2.59", "P13": "In3 2.50, In4 2.50, In25 2.60"}, "bader_charges_e": {"In4": 0.82, "P13": -0.75}, "gap_eV": {"r²SCAN+rVV10": 1.49, "HSE06-D3(BJ)": 1.88}, "band_edges_from_the_vacuum_eV": {"r²SCAN+rVV10": {"highest_filled": -4.51, "lowest_empty": -3.02}, "HSE06-D3(BJ)": {"highest_filled": -4.69, "lowest_empty": -2.81}}, "dipole_e_Å": 0.15}, {"state": "the arriving gas", "is": "a molecule of ZnC₄H₁₀", "lengths_Å": {"Zn103–C104": 1.93}, "bonded_neighbours_Å": {"Zn103": "C111 1.93, C104 1.93", "C104": "H110 1.10, H109 1.10, C105 1.53, Zn103 1.93"}, "bader_charges_e": {"Zn103": 0.78, "C104": -0.31}, "homo_lumo_gap_eV": {"r²SCAN+rVV10": 5.11, "HSE06-D3(BJ)": 5.47}}, {"state": "the adsorbed complex", "is": "a minimum off the path, the lowest that was found with the gas whole, which may lie at another site", "energy_eV": -0.77, "lengths_Å": {"Zn103–C104": 1.96, "Zn103–P13": 2.74, "H115–In4": 2.54}, "bonded_neighbours_Å": {"In4": "P17 2.50, P13 2.51, P14 2.58", "P13": "In3 2.51, In4 2.51, In25 2.61, Zn103 2.74", "Zn103": "C104 1.96, C111 1.96, P13 2.74", "C104": "H110 1.09, H109 1.10, C105 1.53, Zn103 1.96", "H115": "C112 1.10"}, "bader_charges_e": {"In4": 0.87, "P13": -0.82, "Zn103": 0.8, "C104": -0.29, "H115": -0.09, "sum over the atoms from the gas": -0.09}, "gap_eV": {"r²SCAN+rVV10": 1.51, "HSE06-D3(BJ)": 1.9}, "dipole_e_Å": 0.11}, {"state": "the path's start", "is": "a minimum", "energy_eV": -0.7, "lengths_Å": {"Zn103–P13": 2.68, "C104–In4": 3.49, "Zn103–C104": 2.01}, "other_bonds_since_the_reactants": "P11–Zn103 formed"}, {"state": "the saddle", "is": "a saddle", "energy_eV": -0.67, "lengths_Å": {"Zn103–P13": 2.52, "C104–In4": 2.93, "Zn103–C104": 2.05}, "angles_deg": {"C104–Zn103–P13": 109, "Zn103–C104–In4": 80}, "imaginary_wavenumber_per_cm": 31, "bonded_neighbours_Å": {"In4": "P13 2.51, P17 2.54, P14 2.57", "P13": "In3 2.49, In4 2.51, In25 2.57, Zn103 2.52", "Zn103": "C111 1.98, C104 2.05, P13 2.52, P11 2.84", "C104": "H109 1.10, H110 1.11, C105 1.53, Zn103 2.05"}, "bader_charges_e": {"In4": 0.93, "P13": -0.87, "Zn103": 0.8, "C104": -0.34, "sum over the atoms from the gas": -0.14}, "gap_eV": {"r²SCAN+rVV10": 1.49, "HSE06-D3(BJ)": 1.89}, "dipole_e_Å": -0.05, "other_bonds_since_the_reactants": "P11–Zn103 formed"}, {"state": "the path's end", "is": "a minimum", "energy_eV": -2.18, "lengths_Å": {"Zn103–P13": 2.4, "C104–In4": 2.2, "Zn103–C104": 4.34}, "bonded_neighbours_Å": {"In4": "C104 2.20, P17 2.56, P13 2.60, P14 2.65", "P13": "Zn103 2.40, In3 2.48, In25 2.54, In4 2.60", "Zn103": "C111 1.99, P13 2.40, P11 2.46, P21 2.47", "C104": "H110 1.09, H109 1.09, C105 1.52, In4 2.20"}, "bader_charges_e": {"In4": 1.01, "P13": -0.92, "Zn103": 0.74, "C104": -0.3, "sum over the atoms from the gas": -0.05}, "gap_eV": {"r²SCAN+rVV10": 1.5, "HSE06-D3(BJ)": 1.89}, "dipole_e_Å": -0.07, "other_bonds_since_the_reactants": "P11–Zn103 and P21–Zn103 formed"}]}, "structures": {"about": "Positions in Å of the reacting groups and the atoms that hold them, with the vacuum along +z. The slab is periodic in its plane, so two bonded atoms may be printed a cell apart. The minima and saddles are r²SCAN+rVV10's.", "the path's start": "In3 13.13 2.23 17.84; In4 9.74 4.19 17.84; P11 7.48 0.05 17.76; P13 10.65 1.87 17.74; P14 7.18 4.21 17.53; P17 10.64 6.52 17.73; P21 10.65 -1.81 17.61; In25 10.78 2.02 15.14; Zn103 9.14 0.91 19.73; C104 8.32 2.55 20.57; C105 6.88 2.36 21.05; H106 6.52 3.18 21.69; H107 6.15 2.31 20.22; H108 6.76 1.43 21.60; H109 8.96 2.66 21.45; H110 8.39 3.50 20.03; C111 10.02 -0.58 20.70; C112 11.53 -0.38 20.85; H113 12.02 -1.19 21.41; H114 12.03 -0.31 19.87; H115 11.76 0.55 21.38; H116 9.56 -0.60 21.69; H117 9.81 -1.56 20.24", "the saddle": "In3 13.20 2.23 17.82; In4 9.68 4.07 17.94; P11 7.49 0.11 17.78; P13 10.74 1.82 17.62; P14 7.15 4.20 17.50; P17 10.61 6.43 17.79; P21 10.64 -1.82 17.65; In25 10.81 2.03 15.05; Zn103 9.32 1.28 19.62; C104 8.71 3.03 20.50; C105 7.29 2.84 21.03; H106 7.02 3.55 21.82; H107 6.54 2.99 20.24; H108 7.14 1.83 21.42; H109 9.42 2.98 21.34; H110 8.80 4.08 20.17; C111 9.93 -0.25 20.72; C112 11.44 -0.21 20.94; H113 11.81 -1.04 21.56; H114 11.98 -0.26 19.98; H115 11.75 0.72 21.42; H116 9.42 -0.18 21.69; H117 9.63 -1.21 20.27", "the path's end": "In3 13.12 2.20 17.85; In4 9.70 4.24 18.51; P11 7.41 0.03 17.69; P13 10.66 1.99 17.64; P14 7.23 4.21 17.58; P17 10.65 6.49 17.76; P21 10.70 -1.89 17.61; In25 10.78 2.08 15.10; Zn103 9.66 0.07 18.68; C104 9.41 3.92 20.67; C105 8.09 3.24 21.00; H106 8.01 2.98 22.06; H107 7.24 3.87 20.75; H108 7.97 2.30 20.44; H109 10.26 3.30 20.99; H110 9.50 4.88 21.18; C111 9.95 -0.15 20.64; C112 11.42 0.05 20.99; H113 11.64 -0.12 22.05; H114 12.08 -0.62 20.42; H115 11.75 1.07 20.76; H116 9.33 0.54 21.21; H117 9.63 -1.16 20.92"}, "run_times": ["relaxations with the learned potential PET-MAD and D3(BJ) (102 atoms): 43 s on 8 vCPUs (AMD EPYC).", "search for the step's paths with the learned potential PET-MAD and D3(BJ) (117 atoms): 3,879 s on 16 vCPUs (AMD EPYC).", "r²SCAN+rVV10 relaxation in our DFT code, with the learned potential PET-MAD choosing the steps, 4 runs (102 to 117 atoms): 49 to 269 s each on 16 vCPUs (AMD EPYC).", "r²SCAN+rVV10 single point in our DFT code, with a search for lower electronic states, 7 runs (102 to 117 atoms): 159 to 178 s each on 16 vCPUs (AMD EPYC).", "r²SCAN+rVV10 relaxation of a molecule in our DFT code, with the learned potential PET-MAD choosing the steps (15 atoms): 31 s on 8 vCPUs (AMD EPYC).", "r²SCAN+rVV10 single point of a molecule in our DFT code, with a search for lower electronic states (15 atoms): 25 s on 8 vCPUs (AMD EPYC).", "r²SCAN+rVV10 search for saddles and their ends in our DFT code, with the learned potential PET-MAD choosing the steps (117 atoms): 2,846 s on 16 vCPUs (AMD EPYC).", "rev-vdW-DF2 single point of a molecule in our DFT code, with a search for lower electronic states (15 atoms): 20 s on 8 vCPUs (AMD EPYC).", "RPBE single point of a molecule in our DFT code, with a search for lower electronic states (15 atoms): 10 s on 8 vCPUs (AMD EPYC).", "HSE06-D3(BJ) single point of a molecule in our DFT code, with a search for lower electronic states (15 atoms): 30 s on 8 vCPUs (AMD EPYC).", "ωB97M-V single point of a molecule in our DFT code, with a search for lower electronic states (15 atoms): 63 s on 8 vCPUs (AMD EPYC).", "rev-vdW-DF2 single point in our DFT code, with a search for lower electronic states (102 atoms): 98 s on 16 vCPUs (AMD EPYC).", "RPBE single point in our DFT code, with a search for lower electronic states (102 atoms): 91 s on 16 vCPUs (AMD EPYC).", "HSE06-D3(BJ) single point in our DFT code, with a search for lower electronic states (102 atoms): 28 s on one H200.", "ωB97M-V single point in our DFT code, with a search for lower electronic states (102 atoms): 105 s on one H200.", "rev-vdW-DF2 single points on 3 structures in our DFT code, with a search for lower electronic states (117 atoms): 390 s on 16 vCPUs (AMD EPYC).", "RPBE single points on 3 structures in our DFT code, with a search for lower electronic states (117 atoms): 383 s on 16 vCPUs (AMD EPYC).", "HSE06-D3(BJ) single points on 3 structures in our DFT code, with a search for lower electronic states (117 atoms): 96 s on one H200.", "ωB97M-V single points on 3 structures in our DFT code, with a search for lower electronic states (117 atoms): 334 s on one H200.", "r²SCAN+rVV10 force constants by finite differences in our DFT code, 4 runs (102 to 117 atoms): 668 to 2,392 s each on 16 vCPUs (AMD EPYC).", "r²SCAN+rVV10 force constants by finite differences in our DFT code (15 atoms): 206 s on 8 vCPUs (AMD EPYC)."]}